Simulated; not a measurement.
{"formula": "NiNb3Se6", "space_group": "P6_322", "property": "surface energy and work function", "of": {"face": "(1 0 -1 1)", "terminations": ["Se, with Nb at 0.62 Å, Se at 0.78 Å, Se at 1.26 Å, Nb at 1.43 Å, Se at 1.59 Å and Ni at 1.83 Å beneath it as cut", "Se, with Nb at 0.63 Å, Se at 0.81 Å, Se at 1.25 Å, Nb at 1.43 Å, Se at 1.59 Å, Se at 2.07 Å, Nb at 2.23 Å, Se at 2.39 Å and Ni at 2.64 Å beneath it as cut"]}, "method": {"name": "r²SCAN on a slab", "program": "dft", "known_error": "In our r²SCAN tests on four faces of Fe and Ni, work functions were 0.25 to 1.0 eV too low, and Fe's mean surface energy matched measurement; other magnets' are untested."}, "notes": ["Those differ slightly, which adds to the error of any difference between the runs, and can by itself fail a check.", "The slab was started in the crystal's magnetic order, and no other was tried at the face.", "The surface stress is rough: in our test on one face of a metal, it went from 0.8 to 1.9 N/m with the mesh and the thickness.", "The moments are sizes, for each element's outermost atoms, however deep those lie. Each is within a sphere whose radius is about 0.4 of its atom's shortest bond, so a change in that bond at the face changes the value by that alone.", "The cut isn't flat, but goes round some atoms.", "The slab's two sides differ, so its energy and stress are their means, and any pair of numbers is in the order of the terminations.", "The slab is bare and stoichiometric. A learned potential (PET-OMat) chose its cut and starting positions, from which r²SCAN relaxed it, with its middle held. A reconstruction may have been missed, and no other thickness was tried.", "The remaining notes are on the crystal's structure and ground state.", "Without a U, r²SCAN can turn an insulating sulfide or selenide with moments into a metal, as r²SCAN did GaV₄S₈ in our tests, though most such metals had no gap in HSE06 either.", "r²SCAN can give a metal moments that are too large, or that the real one lacks, and can choose the wrong order."], "values": {"mean_surface_energy_J_per_m2": 1.07, "work_function_eV": [4.6, 4.64], "mean_tensile_surface_stress_averaged_over_directions_N_per_m": 0.3, "outer_atoms_move_out_from_slab_middle_A": [{"Se": 0.07}, {"Se": 0.06}], "moment_within_spheres_of_topmost_atoms_μB": [{"Ni": 0.81}, {"Ni": 0.98}], "their_moment_within_spheres_in_the_crystal_μB": [{"Ni": 1.14}, {"Ni": 1.14}]}, "structure": {"cell": {"a": 6.048, "c": 12.575}, "sites": [["Ni", "2c", "1/3", "2/3", 0.25], ["Nb", "2a", 0, 0, 0], ["Nb", "4f", "1/3", "2/3", 0.5007], ["Se", "12i", 0.0023, 0.3332, 0.8682]], "relaxed_in": "r²SCAN", "starting_structure": "a calculated one from the Materials Project", "slab": {"atoms": 60, "thickness_A": 14.5, "surface_cell": {"a": 6.05, "b": 13.95, "gamma": 77.5}}}, "ground_state": {"method": "r²SCAN", "program": "dft", "energy_above_hull_meV_per_atom": 6, "magnetic_order": "antiferromagnetic"}, "notes_on_the_results": {"notes": ["The cut breaks 9.7 Nb–Nb (3.49 Å), 9.7 Nb–Se (2.60 to 2.63 Å) and 3.6 Ni–Se (2.52 Å) bonds per nm², for the two new faces together.", "Another cut of this face gives 1.07 J/m², as the mean of its two sides."]}, "run_times": {"this_property": ["The learned potential PET-OMat, first guess at the structure, which DFT may not use (20 atoms): 11 s on 4 vCPUs (AMD EPYC).", "The learned potential PET-OMat, screening and relaxations of candidate slabs, 3 runs (at most 96 atoms): from 61 s (1 face) to 3.3 min (9 faces) on 16 vCPUs, summing to 5.4 min.", "r²SCAN relaxation in a fixed cell (20 atoms, 36 k-points, spin-polarised, cell with vacuum, 4 steps): 3.0 min on 4 vCPUs (Intel Xeon 6975P-C).", "r²SCAN relaxation in a fixed cell (40 atoms, 24 k-points, spin-polarised, cell with vacuum, 6 steps): 6.7 min on 16 vCPUs (AMD EPYC).", "r²SCAN single point (20 atoms, 81 k-points, spin-polarised, cell with vacuum): 6.1 min on 4 vCPUs (Intel Xeon Platinum 8488C).", "r²SCAN single point (40 atoms, 54 k-points, spin-polarised, cell with vacuum): 6.2 min on 16 vCPUs (AMD EPYC).", "r²SCAN single point (40 atoms, 324 k-points, spin-polarised): 4.7 min on 32 vCPUs (AMD EPYC).", "r²SCAN single point (20 atoms, 486 k-points, spin-polarised): 21 min on 4 vCPUs (Intel Xeon 6975P-C).", "r²SCAN relaxation in a fixed cell, 3 runs (18 k-points, spin-polarised, cell with vacuum): from 4.7 min (60 atoms, 7 steps) to 9.6 min (60 atoms, 12 steps) on 16 vCPUs (AMD EPYC), summing to 20 min.", "r²SCAN single point, 5 runs (spin-polarised): from 3.4 min (40 atoms, 45 k-points, cell with vacuum) to 11 min (60 atoms, 36 k-points, cell with vacuum) on 16 vCPUs, summing to 29 min.", "Together these used 22 vCPU-hours.", "These runs were for 5 cuts of its faces together."]}}